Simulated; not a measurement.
{"formula": "CmAsO4", "space_group": "I4_1/a", "property": "band gap", "method": {"name": "HSE06, without phonons or spin–orbit coupling, but for the values that name the coupling", "program": "dft", "known_error": "We have no test on such magnets, and in our tests on four magnetic dioxides of actinides HSE06 missed the measured gap by 0.3 eV on average."}, "notes": ["HSE06's band edges were sought on its k-mesh, at points where the ground state's bands lie at or near their edges, and where its own levels pointed to a narrower gap. So a place that symmetry doesn't fix is usually taken from those bands, and is only rough.", "That is with the moments along c, and is only an estimate, since a magnet's band edges may be other states in the two methods.", "Coordinates of k are in the reciprocal axes of the conventional cell.", "The remaining notes are on the crystal's structure and ground state.", "Nearly all the compounds of Cm from which the hull is built are copies of like elements' compounds, so a missing competing phase is likelier than usual.", "r²SCAN can choose the wrong magnetic order, or give one to a crystal that really has none."], "structure": {"origin_choice": 2, "cell": {"a": 5.104, "c": 11.563}, "sites": [["Cm", "4a", 0, 0.25, 0.125], ["As", "4b", 0, 0.25, 0.625], ["O", "16f", 0.1377, 0.0036, 0.7026]], "relaxed_in": "r²SCAN", "starting_structure": "a guess, made by putting other elements into another crystal's structure, with its cell estimated from like compounds, by learned potentials and a fit to DFT's volumes"}, "values": {"band_gap_eV": 5.54, "gap_type": "indirect", "valence_top_at": "near k = (0.33, 0.11, 1)", "conduction_bottom_at": "Γ", "least_direct_gap_eV": 5.59, "least_direct_gap_at": "Γ", "band_gap_with_spin_orbit_eV": 4.93}, "ground_state": {"method": "r²SCAN", "program": "dft", "energy_above_hull_meV_per_atom": 0, "band_gap_eV": 3.99, "band_gap_with_spin_orbit_eV": 3.38, "magnetic_order": "antiferromagnetic"}, "notes_on_the_results": {"notes": ["The gap with spin–orbit coupling is HSE06's, less the 0.61 eV that the coupling takes from the gap in r²SCAN on this structure."]}, "run_times": {"this_property": ["HSE06 single point with band energies (12 atoms, 32 k-points, bands at 5 k-points, spin-polarised): 1.9 min on 16 vCPUs (Intel Xeon)."]}}